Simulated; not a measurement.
{"formula": "Na2CeHfSe4", "space_group": "P2/m", "property": "relaxed structure and formation energy", "method": {"name": "r²SCAN+rVV10", "program": "dft"}, "notes": ["A learned potential took the relaxation's first steps, and DFT finished it. No distortion of lower symmetry was looked for, except any that an order of spins or orbitals brings, so the crystal may be unstable against one.", "The values with spin–orbit coupling rest on a further run, with no atom moved and the spins started along c. All the others leave it out.", "The hull is built from a list of measured and predicted phases of these elements, in the same method. Most of those were relaxed by a learned potential and then loosely by DFT, which in a few left the potential's cell as it was.", "In our tests the cohesive energies of 22 transition metals missed by 0.4 eV per atom on average, and a compound carries its elements' errors in proportion.", "The states at the Fermi level are averaged over about 0.1 eV.", "A label such as Na1 counts that element's sites, in the structure's order.", "The formation energy is relative to bcc Na, fcc Ce, hcp Hf and trigonal Se.", "Our list of phases has no other structure of this formula, so none was compared.", "r²SCAN leaves the 4f electron of trivalent Ce at the Fermi level, which can make an insulator a metal. A partly filled 4f shell has several states in r²SCAN, and a calculation can end in one that is up to 0.1 eV per atom above the lowest.", "r²SCAN+rVV10 can give a metal moments that are too large, or that the real one lacks, and can choose the wrong order.", "The moment on Ce is the spin alone, without the orbital moment, which opposes the spin and is usually larger."], "caution": "Some of these results are doubtful; see the notes after them.", "values": {"formation_energy_eV_per_atom": -1.65, "energy_above_hull_meV_per_atom": 69, "cohesive_energy_eV_per_atom": 4.66, "band_gap_eV": 0.0, "states_at_fermi_level_per_eV_per_atom": 0.42, "unenhanced_sommerfeld_coefficient_mJ_per_K2_per_mol_of_atoms": 0.98, "density_g_per_cm3": 5.77, "volume_Å3_per_atom": 24.49, "magnetic_order": "antiferromagnetic", "kind_of_order_is_decided_in_this_method": false, "net_moment_μB_per_formula_unit": 0.0, "formation_energy_with_spin_orbit_eV_per_atom": -1.647, "band_gap_with_spin_orbit_eV": 0.0, "states_at_fermi_level_with_spin_orbit_per_eV_per_atom": 0.43, "dimensions_of_bonding": 3, "is_polar": false, "nearest_neighbours_Å": {"Hf–Se": 2.72, "Na–Se": 2.88, "Ce–Se": 2.94}, "neighbours": {"Na1": "6 Se (4 at 3.06 and 2 at 3.09 Å) [NaSe₆ octahedron, angles 82 to 98°]", "Na2": "6 Se (4 at 2.88 and 2 at 2.89 Å) [NaSe₆ octahedron, angles 82 to 98°]", "Ce": "6 Se at 2.94 Å [CeSe₆ octahedron, angles 85 to 95°]", "Hf": "6 Se (2 at 2.72 and 4 at 2.75 Å) [HfSe₆ octahedron, angles 87 to 93°]", "Se1": "1 Hf at 2.72 Å, 3 Na (2 at 2.88 and 1 at 3.09 Å) and 2 Ce at 2.94 Å", "Se2": "2 Hf at 2.75 Å, 3 Na (1 at 2.89 and 2 at 3.06 Å) and 1 Ce at 2.94 Å"}, "lowest_mixture_of_other_formulas": [{"formula": "NaCeSe2", "space_group": "R-3m", "share_of_atoms": 0.5, "formation_energy_eV_per_atom": -1.948, "structure_is_from": "the Materials Project"}, {"formula": "Na2HfSe3", "space_group": "C2/m", "share_of_atoms": 0.375, "formation_energy_eV_per_atom": -1.529, "structure_is_by_analogy": true}, {"formula": "HfSe", "space_group": "P-6m2", "share_of_atoms": 0.125, "formation_energy_eV_per_atom": -1.375, "structure_is_by_analogy": true}], "energy_above_that_mixture_meV_per_atom": 69}, "structure": {"cell": {"a": 7.059, "b": 4.002, "c": 7.297, "beta": 108.15}, "sites": [["Na", "1a", 0, 0, 0], ["Na", "1e", 0.5, 0.5, 0], ["Ce", "1f", 0, 0.5, 0.5], ["Hf", "1g", 0.5, 0, 0.5], ["Se", "2m", 0.2711, 0, 0.7392], ["Se", "2n", 0.2782, 0.5, 0.273]], "relaxed_in": "r²SCAN+rVV10", "before_relaxation": {"source": "a calculated one from the Alexandria database", "space_group": "P2/m", "cell": {"a": 7.023, "b": 4.023, "c": 7.458, "beta": 107.95}, "sites": [["Na", "1a", 0, 0, 0], ["Na", "1e", 0.5, 0.5, 0], ["Ce", "1f", 0, 0.5, 0.5], ["Hf", "1g", 0.5, 0, 0.5], ["Se", "2m", 0.2669, 0, 0.7351], ["Se", "2n", 0.2783, 0.5, 0.2763]]}}, "notes_on_the_results": {"notes": ["Through its 6 Se, Na1 shares edges with 6 Na, 4 Ce and 2 Hf, and corners with 6 Hf. Through its 6 Se, Na2 shares edges with 6 Na, 2 Ce and 4 Hf, and corners with 6 Ce. Through its 6 Se, Ce shares edges with 6 Na, 2 Ce and 4 Hf, and corners with 6 Na. Through its 6 Se, Hf shares edges with 6 Na, 4 Ce and 2 Hf, and corners with 6 Na.", "The magnetic order is undecided, since the lowest states are too close to rank with confidence."], "on_the_method": {"known_error": "On compounds with a large volume per atom in our tests, it missed measured formation enthalpies by 0.06 eV per atom and volumes by 1.7% on average. Its competing phases and elements may have used any of our builds. Put on one zero, their energies agreed within 0.13 meV per atom in nine of ten, but about one magnetic run in fifty ended in another state."}}, "run_times": {"relaxation_and_ground_state": ["The learned potential PET-MAD, first guess at the structure, which DFT may not use (8 atoms): 12 s on 4 vCPUs (Intel Xeon).", "r²SCAN+rVV10 single point (8 atoms, 50 k-points, spin-polarised): 2.0 min on 4 vCPUs (Intel Xeon).", "r²SCAN+rVV10 single point, 17 runs (spin-polarised): from 34 s (16 atoms, 120 k-points, light settings) to 7.5 min (16 atoms, 216 k-points) on 16 vCPUs (Intel Xeon), summing to 26 min.", "r²SCAN+rVV10 relaxation (8 atoms, 200 k-points, spin-polarised, 6 steps): 4.1 min on 16 vCPUs (Intel Xeon).", "r²SCAN+rVV10 single point (8 atoms, 240 k-points, light settings): 50 s on 4 vCPUs (Intel Xeon).", "r²SCAN+rVV10 single point with band energies (16 atoms, 216 k-points, bands at 154 k-points, spin-polarised): 3.9 min on 16 vCPUs (Intel Xeon).", "r²SCAN+rVV10 single point with density of states (16 atoms, 56 k-points, 448-point k-mesh for the density of states, spin-polarised): 89 s on 16 vCPUs (Intel Xeon).", "r²SCAN+rVV10+SOC single point with density of states (16 atoms, 56 k-points, 448-point k-mesh for the density of states): 25 min on 16 vCPUs (Intel Xeon).", "Together these used 16 vCPU-hours."]}}